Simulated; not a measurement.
{"formula": "K2La2SnS6", "space_group": "C2/m", "property": "spin–orbit splittings at the band edges", "method": {"name": "r²SCAN with spin–orbit coupling", "program": "dft", "known_error": "In our tests on 11 semiconductors with no atom heavier than tellurium, r²SCAN's split-off energies were typically 5% under the measured ones (in Carrier and Wei, arXiv:cond-mat/0403409), while its gaps are usually too narrow, and its spin splittings have had only one test against measurement (Sakano et al., arXiv:1205.3005)."}, "notes": ["The bands, and so the gap, were made self-consistent with spin–orbit coupling, with no atom moved.", "The crystal has an inversion, which with time reversal keeps every level twofold, so no band's spins are split.", "Coordinates of k are in the reciprocal axes of the conventional cell.", "The remaining notes are on the crystal's structure and ground state.", "The gap in r²SCAN+rVV10 is typically 20 to 30% too narrow, by our tests."], "values": {"r²SCAN_gap_without_the_coupling_eV": 1.82, "r²SCAN_gap_with_the_coupling_eV": 1.82, "valence_top_at": "zone-boundary point k = (0.5, 0.5, −0.5)", "conduction_bottom_at": "near k = (0.33, 1, −0.25)", "valence_spin_splitting_meV": 0, "valence_spin_splitting_coefficient_α_eV_Å": 0, "conduction_spin_splitting_meV": 0, "conduction_spin_splitting_coefficient_α_eV_Å": 0}, "structure": {"cell": {"a": 7.158, "b": 12.168, "c": 7.779, "beta": 107.86}, "sites": [["K", "4g", 0, 0.1713, 0], ["La", "4h", 0, 0.3334, 0.5], ["Sn", "2c", 0, 0, 0.5], ["S", "4i", 0.2268, 0, 0.3008], ["S", "8j", 0.2212, 0.1537, 0.7024]], "relaxed_in": "r²SCAN+rVV10", "starting_structure": "a calculated one from the Alexandria database"}, "ground_state": {"method": "r²SCAN+rVV10", "program": "dft", "energy_above_hull_meV_per_atom": 96, "magnetic_order": "none"}, "notes_on_the_results": {"notes": ["Without the coupling, neither edge is a threefold level that lies clear of the other bands, so no split-off energy is given."]}, "run_times": {"this_property": ["r²SCAN single point, 2 runs (11 atoms): 12 s (30 k-points) and 26 s (135 k-points) on 4 vCPUs (Intel Xeon).", "r²SCAN single point with band energies (11 atoms, 30 k-points, bands at 78 k-points): 12 s on 16 vCPUs (Intel Xeon).", "r²SCAN single point with band energies, 2 runs (11 atoms, 30 k-points): 15 s (bands at 10 k-points) and 21 s (bands at 24 k-points) on 4 vCPUs (Intel Xeon).", "r²SCAN+SOC single point with band energies (11 atoms, 30 k-points, with a search for the band edges over many further k-points): 17 s on 16 vCPUs (Intel Xeon).", "Together these used 13 vCPU-minutes."]}}